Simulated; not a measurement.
{"material": "amorphous Al₀.₅Si₀.₅O₁.₅N₀.₁₇ on 4H-SiC", "family": "amorphous insulators on GaN and silicon carbide", "design": {"channel": "4H-SiC", "host": "Al", "guest": "Si", "share": 0.5, "nitrogen": 0.1}, "what": "one periodic stack of amorphous Al₀.₅Si₀.₅O₁.₅N₀.₁₇ and 4H-SiC(0001), with two interfaces", "formula": "Al21C120H24N7O75Si141", "method": "Quenched from the melt with the learned potential PET-MAD, and partly relaxed in r²SCAN with the channel's inner planes held. The barriers use this stack's line-up, HSE06 edges for the channel, and dielectric-dependent PBE0 edges for the vibrating glass. The channel is two mirrored halves, whose backs are capped with hydrogen and face each other across a gap.", "check_against_measurements": {"summary": "Barriers for holes were compared with 18 photoemission values from three groups, mostly of simple oxides on GaN. A change of insulator within one group's values was 0.63 eV off, against 1.03 eV for predicting no change, but among the metal oxides alone it was hardly better than predicting no change. Barriers for electrons failed the same check (1.6 eV off, no better than no change), and oxynitrides, the interface's own dipole and the other properties are unchecked.", "properties": {"barrier for holes": {"bar": "missed, with an error in a change of 0.63 eV, where 0.5 was allowed and predicting no change gives 1.03", "least_change_taken_as_resolved": "0.65 eV"}}, "failed": {"barrier for electrons": "an error in a change of 1.63 eV, against a bar of 0.50 and 1.60 for predicting no change"}}, "known_limit": "Against 12 measured cases on GaN and SiC, ten of this method's conduction edges were within about 0.8 eV, as often high as low. MgO's was about 3 eV too low, and that of an oxide of Al and Ti 1.5 eV too high. So a change in the barrier for electrons between insulators was no better than predicting none.", "caveats": ["By our own rule, a cell is partly crystallised if its cations' strongest Bragg peak is over half a perfect crystal's. Glassy ones have 0.15 to 0.4 of it, and some lie between.", "The hybrid's gaps of these glasses can miss those of real films by about 2 eV either way. Silica's is 9.9 eV against a measured 8.9 (Afanas'ev and Stesmans, 2000), and MgO's barriers on GaN are 2.3 eV for holes and 0.1 for electrons, against a measured 1.2 and 2.8 (Supardan and colleagues, 2019)."], "against_photoemission": "This very pair wasn't compared. In the check's Al₂O₃ on 4H-SiC, the insulator's conduction edge over the channel's valence edge is 0.82 eV below one group's measured value, and the barrier for holes is 0.71 eV above one group's measured value. In the check's Al₂Hf₂O₇ on 4H-SiC, the insulator's conduction edge over the channel's valence edge is 0.24 eV below one group's measured value, and the barrier for holes is 1.01 eV above one group's measured value. In the check's SiO₂ on 4H-SiC, the insulator's conduction edge over the channel's valence edge is 0.13 eV above one group's measured value, and the barrier for holes is 0.88 eV above one group's measured value. Nitrogen moves the valence edge, and this design may miss by another amount.", "quench_ps": 13.8, "partly_crystallised": false, "strongest_bragg_peak_of_the_cations": 0.202, "barriers_ev": {"electrons": 2.509, "holes": 1.841}, "r2scan_gap_at_one_k_point_ev": 2.453, "largest_force_left_ev_angstrom": 0.055, "structure_from_learned_potential": {"lattice_angstrom": [[9.228, 5.328, 0.0], [-9.228, 5.328, 0.0], [0.0, 0.0, 44.585]], "sites_fractional": [["Si", 0.0094, 0.5066, 0.614], ["Si", 0.1759, 0.8428, 0.6167], ["Si", 0.0022, 0.001, 0.616], ["Si", 0.1657, 0.3312, 0.6144], ["Si", 0.3348, 0.6698, 0.6126], ["Si", 0.3338, 0.173, 0.617], ["Si", 0.4988, 0.5044, 0.6142], ["Si", 0.6662, 0.8345, 0.6146], ["Si", 0.5044, 0.0069, 0.6133], ["Si", 0.673, 0.3353, 0.6134], ["Si", 0.8292, 0.6589, 0.6171], ["Si", 0.8382, 0.171, 0.6128], ["C", 0.1713, 0.6743, 0.6003], ["C", 0.338, 0.0086, 0.6011], ["C", 0.1682, 0.1659, 0.6002], ["C", 0.3325, 0.5003, 0.5997], ["C", 0.5024, 0.8382, 0.5999], ["C", 0.5042, 0.3376, 0.6027], ["C", 0.6689, 0.6681, 0.601], ["C", 0.8346, 0.0006, 0.6013], ["C", 0.6707, 0.1709, 0.5991], ["C", 0.8376, 0.501, 0.6009], ["C", 0.999, 0.8299, 0.6035], ["C", 0.003, 0.3374, 0.5999], ["Si", 0.1675, 0.6684, 0.5581], ["Si", 0.3335, 0.0016, 0.5586], ["Si", 0.1671, 0.1661, 0.5584], ["Si", 0.333, 0.4997, 0.5578], ["Si", 0.5004, 0.8343, 0.5578], ["Si", 0.5002, 0.3336, 0.5586], ["Si", 0.6675, 0.6672, 0.5584], ["Si", 0.8336, 0.9998, 0.5584], ["Si", 0.6672, 0.1676, 0.5573], ["Si", 0.834, 0.5003, 0.5581], ["Si", 0.9995, 0.8323, 0.5595], ["Si", 0.0007, 0.3341, 0.5578], ["C", 0.1667, 0.5, 0.5442], ["C", 0.3333, 0.8333, 0.5442], ["C", 0.1667, 1.0, 0.5442], ["C", 0.3333, 0.3333, 0.5442], ["C", 0.5, 0.6667, 0.5442], ["C", 0.5, 0.1667, 0.5442], ["C", 0.6667, 0.5, 0.5442], ["C", 0.8333, 0.8333, 0.5442], ["C", 0.6667, 1.0, 0.5442], ["C", 0.8333, 0.3333, 0.5442], ["C", 0.0, 0.6667, 0.5442], ["C", 0.0, 0.1667, 0.5442], ["Si", 0.1667, 0.5, 0.5017], ["Si", 0.3333, 0.8333, 0.5017], ["Si", 0.1667, 1.0, 0.5017], ["Si", 0.3333, 0.3333, 0.5017], ["Si", 0.5, 0.6667, 0.5017], ["Si", 0.5, 0.1667, 0.5017], ["Si", 0.6667, 0.5, 0.5017], ["Si", 0.8333, 0.8333, 0.5017], ["Si", 0.6667, 1.0, 0.5017], ["Si", 0.8333, 0.3333, 0.5017], ["Si", 0.0, 0.6667, 0.5017], ["Si", 0.0, 0.1667, 0.5017], ["C", 0.1667, 0.6667, 0.4876], ["C", 0.3333, 0.0, 0.4876], ["C", 0.1667, 0.1667, 0.4876], ["C", 0.3333, 0.5, 0.4876], ["C", 0.5, 0.8333, 0.4876], ["C", 0.5, 0.3333, 0.4876], ["C", 0.6667, 0.6667, 0.4876], ["C", 0.8333, 0.0, 0.4876], ["C", 0.6667, 0.1667, 0.4876], ["C", 0.8333, 0.5, 0.4876], ["C", 0.0, 0.8333, 0.4876], ["C", 0.0, 0.3333, 0.4876], ["Si", 0.1667, 0.6667, 0.4452], ["Si", 0.3333, 0.0, 0.4452], ["Si", 0.1667, 0.1667, 0.4452], ["Si", 0.3333, 0.5, 0.4452], ["Si", 0.5, 0.8333, 0.4452], ["Si", 0.5, 0.3333, 0.4452], ["Si", 0.6667, 0.6667, 0.4452], ["Si", 0.8333, 0.0, 0.4452], ["Si", 0.6667, 0.1667, 0.4452], ["Si", 0.8333, 0.5, 0.4452], ["Si", 0.0, 0.8333, 0.4452], ["Si", 0.0, 0.3333, 0.4452], ["C", 1.0, 0.5, 0.4312], ["C", 0.1667, 0.8333, 0.4312], ["C", 0.0, 0.0, 0.4312], ["C", 0.1667, 0.3333, 0.4312], ["C", 0.3333, 0.6667, 0.4312], ["C", 0.3333, 0.1667, 0.4312], ["C", 0.5, 0.5, 0.4312], ["C", 0.6667, 0.8333, 0.4312], ["C", 0.5, 1.0, 0.4312], ["C", 0.6667, 0.3333, 0.4312], ["C", 0.8333, 0.6667, 0.4312], ["C", 0.8333, 0.1667, 0.4312], ["Si", 1.0, 0.5, 0.3888], ["Si", 0.1667, 0.8333, 0.3888], ["Si", 0.0, 0.0, 0.3888], ["Si", 0.1667, 0.3333, 0.3888], ["Si", 0.3333, 0.6667, 0.3888], ["Si", 0.3333, 0.1667, 0.3888], ["Si", 0.5, 0.5, 0.3888], ["Si", 0.6667, 0.8333, 0.3888], ["Si", 0.5, 1.0, 0.3888], ["Si", 0.6667, 0.3333, 0.3888], ["Si", 0.8333, 0.6667, 0.3888], ["Si", 0.8333, 0.1667, 0.3888], ["C", 0.1667, 0.6667, 0.3746], ["C", 0.3333, 0.0, 0.3746], ["C", 0.1667, 0.1667, 0.3746], ["C", 0.3333, 0.5, 0.3746], ["C", 0.5, 0.8333, 0.3746], ["C", 0.5, 0.3333, 0.3746], ["C", 0.6667, 0.6667, 0.3746], ["C", 0.8333, 0.0, 0.3746], ["C", 0.6667, 0.1667, 0.3746], ["C", 0.8333, 0.5, 0.3746], ["C", 0.0, 0.8333, 0.3746], ["C", 0.0, 0.3333, 0.3746], ["H", 0.1667, 0.6667, 0.3506], ["H", 0.3333, 0.0, 0.3506], ["H", 0.1667, 0.1667, 0.3506], ["H", 0.3333, 0.5, 0.3506], ["H", 0.5, 0.8333, 0.3506], ["H", 0.5, 0.3333, 0.3506], ["H", 0.6667, 0.6667, 0.3506], ["H", 0.8333, 0.0, 0.3506], ["H", 0.6667, 0.1667, 0.3506], ["H", 0.8333, 0.5, 0.3506], ["H", 0.0, 0.8333, 0.3506], ["H", 0.0, 0.3333, 0.3506], ["Si", 0.0078, 0.5087, 0.9986], ["Si", 0.1746, 0.8403, 0.0005], ["Si", 0.9989, 0.0, 0.0013], ["Si", 0.165, 0.3304, 0.0011], ["Si", 0.3304, 0.6694, 0.9994], ["Si", 0.332, 0.1681, 0.0002], ["Si", 0.5029, 0.504, 0.0003], ["Si", 0.662, 0.8383, 0.0006], ["Si", 0.4967, 0.003, 0.0005], ["Si", 0.6682, 0.3419, 0.0005], ["Si", 0.8349, 0.6734, 0.0037], ["Si", 0.8244, 0.1709, 0.9972], ["C", 0.168, 0.6706, 0.0148], ["C", 0.3348, 0.0062, 0.0156], ["C", 0.1649, 0.1658, 0.015], ["C", 0.3336, 0.5016, 0.0129], ["C", 0.4965, 0.835, 0.0143], ["C", 0.4997, 0.3368, 0.0141], ["C", 0.666, 0.6719, 0.0149], ["C", 0.832, 0.0056, 0.0127], ["C", 0.6646, 0.1724, 0.0137], ["C", 0.8379, 0.5057, 0.0139], ["C", 0.0026, 0.8364, 0.0147], ["C", 0.9976, 0.3351, 0.012], ["Si", 0.167, 0.6673, 0.0566], ["Si", 0.3338, 0.0012, 0.057], ["Si", 0.1664, 0.1661, 0.057], ["Si", 0.3336, 0.5004, 0.0562], ["Si", 0.4988, 0.8333, 0.0565], ["Si", 0.4997, 0.3333, 0.0565], ["Si", 0.666, 0.6675, 0.0571], ["Si", 0.8331, 0.0018, 0.0561], ["Si", 0.6664, 0.1678, 0.0563], ["Si", 0.8347, 0.5008, 0.0567], ["Si", 0.0009, 0.8339, 0.0571], ["Si", 0.999, 0.3333, 0.0557], ["C", 0.1667, 0.5, 0.0705], ["C", 0.3333, 0.8333, 0.0705], ["C", 0.1667, 1.0, 0.0705], ["C", 0.3333, 0.3333, 0.0705], ["C", 0.5, 0.6667, 0.0705], ["C", 0.5, 0.1667, 0.0705], ["C", 0.6667, 0.5, 0.0705], ["C", 0.8333, 0.8333, 0.0705], ["C", 0.6667, 1.0, 0.0705], ["C", 0.8333, 0.3333, 0.0705], ["C", 0.0, 0.6667, 0.0705], ["C", 0.0, 0.1667, 0.0705], ["Si", 0.1667, 0.5, 0.1129], ["Si", 0.3333, 0.8333, 0.1129], ["Si", 0.1667, 1.0, 0.1129], ["Si", 0.3333, 0.3333, 0.1129], ["Si", 0.5, 0.6667, 0.1129], ["Si", 0.5, 0.1667, 0.1129], ["Si", 0.6667, 0.5, 0.1129], ["Si", 0.8333, 0.8333, 0.1129], ["Si", 0.6667, 1.0, 0.1129], ["Si", 0.8333, 0.3333, 0.1129], ["Si", 0.0, 0.6667, 0.1129], ["Si", 0.0, 0.1667, 0.1129], ["C", 0.1667, 0.6667, 0.1271], ["C", 0.3333, 0.0, 0.1271], ["C", 0.1667, 0.1667, 0.1271], ["C", 0.3333, 0.5, 0.1271], ["C", 0.5, 0.8333, 0.1271], ["C", 0.5, 0.3333, 0.1271], ["C", 0.6667, 0.6667, 0.1271], ["C", 0.8333, 0.0, 0.1271], ["C", 0.6667, 0.1667, 0.1271], ["C", 0.8333, 0.5, 0.1271], ["C", 0.0, 0.8333, 0.1271], ["C", 0.0, 0.3333, 0.1271], ["Si", 0.1667, 0.6667, 0.1694], ["Si", 0.3333, 0.0, 0.1694], ["Si", 0.1667, 0.1667, 0.1694], ["Si", 0.3333, 0.5, 0.1694], ["Si", 0.5, 0.8333, 0.1694], ["Si", 0.5, 0.3333, 0.1694], ["Si", 0.6667, 0.6667, 0.1694], ["Si", 0.8333, 0.0, 0.1694], ["Si", 0.6667, 0.1667, 0.1694], ["Si", 0.8333, 0.5, 0.1694], ["Si", 0.0, 0.8333, 0.1694], ["Si", 0.0, 0.3333, 0.1694], ["C", 1.0, 0.5, 0.1834], ["C", 0.1667, 0.8333, 0.1834], ["C", 0.0, 0.0, 0.1834], ["C", 0.1667, 0.3333, 0.1834], ["C", 0.3333, 0.6667, 0.1834], ["C", 0.3333, 0.1667, 0.1834], ["C", 0.5, 0.5, 0.1834], ["C", 0.6667, 0.8333, 0.1834], ["C", 0.5, 1.0, 0.1834], ["C", 0.6667, 0.3333, 0.1834], ["C", 0.8333, 0.6667, 0.1834], ["C", 0.8333, 0.1667, 0.1834], ["Si", 1.0, 0.5, 0.2259], ["Si", 0.1667, 0.8333, 0.2259], ["Si", 0.0, 0.0, 0.2259], ["Si", 0.1667, 0.3333, 0.2259], ["Si", 0.3333, 0.6667, 0.2259], ["Si", 0.3333, 0.1667, 0.2259], ["Si", 0.5, 0.5, 0.2259], ["Si", 0.6667, 0.8333, 0.2259], ["Si", 0.5, 1.0, 0.2259], ["Si", 0.6667, 0.3333, 0.2259], ["Si", 0.8333, 0.6667, 0.2259], ["Si", 0.8333, 0.1667, 0.2259], ["C", 0.1667, 0.6667, 0.24], ["C", 0.3333, 0.0, 0.24], ["C", 0.1667, 0.1667, 0.24], ["C", 0.3333, 0.5, 0.24], ["C", 0.5, 0.8333, 0.24], ["C", 0.5, 0.3333, 0.24], ["C", 0.6667, 0.6667, 0.24], ["C", 0.8333, 0.0, 0.24], ["C", 0.6667, 0.1667, 0.24], ["C", 0.8333, 0.5, 0.24], ["C", 0.0, 0.8333, 0.24], ["C", 0.0, 0.3333, 0.24], ["H", 0.1667, 0.6667, 0.264], ["H", 0.3333, 0.0, 0.264], ["H", 0.1667, 0.1667, 0.264], ["H", 0.3333, 0.5, 0.264], ["H", 0.5, 0.8333, 0.264], ["H", 0.5, 0.3333, 0.264], ["H", 0.6667, 0.6667, 0.264], ["H", 0.8333, 0.0, 0.264], ["H", 0.6667, 0.1667, 0.264], ["H", 0.8333, 0.5, 0.264], ["H", 0.0, 0.8333, 0.264], ["H", 0.0, 0.3333, 0.264], ["O", 0.7134, 0.5514, 0.9152], ["Si", 0.661, 0.8516, 0.9284], ["O", 0.8888, 0.5008, 0.6975], ["O", 0.8445, 0.1666, 0.7551], ["Al", 0.9864, 0.7998, 0.8316], ["Si", 0.6495, 0.5927, 0.823], ["O", 0.9645, 0.7633, 0.7435], ["N", 0.9657, 0.1739, 0.8086], ["O", 0.424, 0.8887, 0.7095], ["O", 0.1277, 0.4672, 0.699], ["O", 0.9833, 0.7374, 0.8686], ["Al", 0.5241, 0.778, 0.7909], ["O", 0.6627, 0.8905, 0.7248], ["Al", 0.795, 0.5904, 0.8799], ["Al", 0.5043, 0.0469, 0.7926], ["O", 0.1041, 0.6123, 0.7654], ["O", 0.026, 0.5246, 0.6501], ["O", 0.5356, 0.717, 0.9117], ["O", 0.5473, 0.6567, 0.8138], ["N", 0.3194, 0.1611, 0.9611], ["Si", 0.1937, 0.9993, 0.7996], ["O", 0.1448, 0.2554, 0.8503], ["O", 0.4617, 0.0403, 0.8576], ["O", 0.3137, 0.6604, 0.963], ["O", 0.2635, 0.2934, 0.7007], ["Al", 0.8237, 0.086, 0.7208], ["O", 0.5648, 0.1617, 0.9187], ["Si", 0.2196, 0.2199, 0.9441], ["Al", 0.7501, 0.8223, 0.7501], ["Al", 0.2222, 0.7025, 0.8115], ["Al", 0.9544, 0.6001, 0.7482], ["O", 0.0073, 0.0105, 0.652], ["O", 0.4897, 0.3495, 0.758], ["O", 0.0117, 0.7925, 0.9238], ["O", 0.6375, 0.8092, 0.6513], ["O", 0.7896, 0.1686, 0.9612], ["O", 0.4203, 0.2792, 0.8783], ["Al", 0.244, 0.9014, 0.6902], ["Si", 0.4834, 0.7802, 0.7235], ["Al", 0.5251, 0.6657, 0.8739], ["N", 0.0816, 0.9967, 0.8263], ["O", 0.9964, 0.9802, 0.9641], ["O", 0.8245, 0.1747, 0.6495], ["Si", 0.0067, 0.097, 0.8376], ["Si", 0.6763, 0.5166, 0.9489], ["Al", 0.4467, 0.1367, 0.8867], ["N", 0.6895, 0.1395, 0.7024], ["O", 0.3785, 0.1265, 0.8004], ["O", 0.8111, 0.8547, 0.921], ["O", 0.8498, 0.3103, 0.912], ["O", 0.7203, 0.9068, 0.7832], ["N", 0.6032, 0.4247, 0.702], ["O", 0.1511, 0.3136, 0.6498], ["O", 0.1736, 0.3815, 0.7489], ["Si", 0.5225, 0.0669, 0.719], ["Si", 0.6823, 0.1589, 0.6659], ["O", 0.6959, 0.0105, 0.913], ["O", 0.4134, 0.1077, 0.7004], ["Si", 0.1752, 0.5807, 0.9395], ["O", 0.5703, 0.4215, 0.8136], ["O", 0.1978, 0.8577, 0.965], ["O", 0.4913, 0.5227, 0.651], ["O", 0.1875, 0.4692, 0.918], ["Si", 0.0505, 0.9329, 0.7365], ["Si", 0.9192, 0.8359, 0.9426], ["O", 0.2891, 0.9814, 0.9064], ["Al", 0.3445, 0.0074, 0.945], ["Si", 0.4883, 0.6664, 0.6635], ["Si", 0.4335, 0.3121, 0.7926], ["Al", 0.4293, 0.8743, 0.8478], ["O", 0.1601, 0.0128, 0.7648], ["O", 0.6887, 0.3247, 0.6538], ["O", 0.6601, 0.6365, 0.7473], ["O", 0.6564, 0.6157, 0.8609], ["O", 0.7761, 0.1855, 0.8617], ["O", 0.8202, 0.6799, 0.9652], ["Si", 0.81, 0.1017, 0.7882], ["Si", 0.8649, 0.3455, 0.8752], ["O", 0.8798, 0.9959, 0.8608], ["Si", 0.0587, 0.5589, 0.6854], ["O", 0.9154, 0.965, 0.7362], ["O", 0.6843, 0.382, 0.964], ["O", 0.1428, 0.7149, 0.7003], ["O", 0.2096, 0.5267, 0.8046], ["Al", 0.1985, 0.5556, 0.8815], ["O", 0.3291, 0.1953, 0.6539], ["O", 0.0319, 0.5242, 0.962], ["O", 0.4864, 0.0016, 0.9646], ["O", 0.4647, 0.66, 0.6986], ["O", 0.3469, 0.515, 0.8711], ["O", 0.255, 0.7139, 0.854], ["O", 0.533, 0.5122, 0.9633], ["O", 0.3498, 0.6709, 0.6491], ["Al", 0.7322, 0.0142, 0.8703], ["O", 0.7957, 0.6085, 0.6536], ["O", 0.1854, 0.2126, 0.9103], ["O", 0.5139, 0.0746, 0.7541], ["O", 0.1805, 0.6837, 0.9107], ["O", 0.1432, 0.8214, 0.8086], ["O", 0.0323, 0.4377, 0.8652], ["Al", 0.1222, 0.1642, 0.6726], ["O", 0.1655, 0.3068, 0.9647], ["Si", 0.7455, 0.4767, 0.6785], ["Al", 0.2847, 0.3206, 0.8783], ["Al", 0.1328, 0.8097, 0.8969], ["O", 0.1378, 0.9773, 0.7052], ["O", 0.2912, 0.3171, 0.7991], ["Al", 0.2319, 0.5537, 0.7635], ["Si", 0.6361, 0.4759, 0.7407], ["O", 0.681, 0.1141, 0.804], ["O", 0.7868, 0.4368, 0.8673], ["O", 0.6501, 0.8434, 0.9644], ["O", 0.5327, 0.0369, 0.6498], ["O", 0.0028, 0.1861, 0.7021], ["O", 0.82, 0.6825, 0.815], ["Al", 0.4171, 0.2744, 0.6902], ["Al", 0.15, 0.3404, 0.8126], ["N", 0.4179, 0.6997, 0.7561], ["Si", 0.7177, 0.172, 0.928], ["Si", 0.1444, 0.3388, 0.7146], ["O", 0.7758, 0.4713, 0.7531], ["N", 0.4159, 0.8553, 0.8066], ["O", 0.2075, 0.869, 0.6519], ["O", 0.5722, 0.8467, 0.8607]]}, "structure_after_r2scan": {"lattice_angstrom": [[9.228, 5.328, 0.0], [-9.228, 5.328, 0.0], [0.0, 0.0, 44.585]], "sites_fractional": [["Si", 0.0083, 0.5021, 0.614], ["Si", 0.1738, 0.8371, 0.6169], ["Si", 0.0005, 0.9967, 0.6158], ["Si", 0.1646, 0.3287, 0.614], ["Si", 0.3332, 0.6655, 0.6126], ["Si", 0.3317, 0.168, 0.6168], ["Si", 0.4973, 0.4997, 0.6137], ["Si", 0.6643, 0.8295, 0.6145], ["Si", 0.5025, 0.0013, 0.6131], ["Si", 0.6704, 0.3295, 0.6131], ["Si", 0.8266, 0.6534, 0.617], ["Si", 0.8363, 0.1667, 0.6126], ["C", 0.1697, 0.6701, 0.6002], ["C", 0.336, 0.004, 0.6012], ["C", 0.1668, 0.1628, 0.6001], ["C", 0.3312, 0.4968, 0.5994], ["C", 0.5009, 0.8338, 0.5997], ["C", 0.5024, 0.333, 0.6024], ["C", 0.6679, 0.6643, 0.6008], ["C", 0.833, 0.9967, 0.6013], ["C", 0.6688, 0.1662, 0.5989], ["C", 0.8361, 0.4963, 0.601], ["C", 0.9975, 0.8259, 0.6036], ["C", 0.0013, 0.3334, 0.5997], ["Si", 0.1673, 0.6677, 0.5582], ["Si", 0.3332, 0.0009, 0.5587], ["Si", 0.1669, 0.1655, 0.5584], ["Si", 0.3325, 0.4991, 0.5578], ["Si", 0.5001, 0.8336, 0.5578], ["Si", 0.4999, 0.3328, 0.5586], ["Si", 0.6675, 0.6666, 0.5584], ["Si", 0.8332, 0.9989, 0.5585], ["Si", 0.667, 0.1669, 0.5573], ["Si", 0.834, 0.4996, 0.5583], ["Si", 0.9991, 0.8313, 0.5596], ["Si", 0.0004, 0.3335, 0.5579], ["C", 0.1667, 0.5, 0.5442], ["C", 0.3333, 0.8333, 0.5442], ["C", 0.1667, 1.0, 0.5442], ["C", 0.3333, 0.3333, 0.5442], ["C", 0.5, 0.6667, 0.5442], ["C", 0.5, 0.1667, 0.5442], ["C", 0.6667, 0.5, 0.5442], ["C", 0.8333, 0.8333, 0.5442], ["C", 0.6667, 1.0, 0.5442], ["C", 0.8333, 0.3333, 0.5442], ["C", 0.0, 0.6667, 0.5442], ["C", 0.0, 0.1667, 0.5442], ["Si", 0.1667, 0.5, 0.5017], ["Si", 0.3333, 0.8333, 0.5017], ["Si", 0.1667, 1.0, 0.5017], ["Si", 0.3333, 0.3333, 0.5017], ["Si", 0.5, 0.6667, 0.5017], ["Si", 0.5, 0.1667, 0.5017], ["Si", 0.6667, 0.5, 0.5017], ["Si", 0.8333, 0.8333, 0.5017], ["Si", 0.6667, 1.0, 0.5017], ["Si", 0.8333, 0.3333, 0.5017], ["Si", 0.0, 0.6667, 0.5017], ["Si", 0.0, 0.1667, 0.5017], ["C", 0.1667, 0.6667, 0.4876], ["C", 0.3333, 0.0, 0.4876], ["C", 0.1667, 0.1667, 0.4876], ["C", 0.3333, 0.5, 0.4876], ["C", 0.5, 0.8333, 0.4876], ["C", 0.5, 0.3333, 0.4876], ["C", 0.6667, 0.6667, 0.4876], ["C", 0.8333, 0.0, 0.4876], ["C", 0.6667, 0.1667, 0.4876], ["C", 0.8333, 0.5, 0.4876], ["C", 0.0, 0.8333, 0.4876], ["C", 0.0, 0.3333, 0.4876], ["Si", 0.1667, 0.6667, 0.4452], ["Si", 0.3333, 0.0, 0.4452], ["Si", 0.1667, 0.1667, 0.4452], ["Si", 0.3333, 0.5, 0.4452], ["Si", 0.5, 0.8333, 0.4452], ["Si", 0.5, 0.3333, 0.4452], ["Si", 0.6667, 0.6667, 0.4452], ["Si", 0.8333, 0.0, 0.4452], ["Si", 0.6667, 0.1667, 0.4452], ["Si", 0.8333, 0.5, 0.4452], ["Si", 0.0, 0.8333, 0.4452], ["Si", 0.0, 0.3333, 0.4452], ["C", 1.0, 0.5, 0.4312], ["C", 0.1667, 0.8333, 0.4312], ["C", 0.0, 0.0, 0.4312], ["C", 0.1667, 0.3333, 0.4312], ["C", 0.3333, 0.6667, 0.4312], ["C", 0.3333, 0.1667, 0.4312], ["C", 0.5, 0.5, 0.4312], ["C", 0.6667, 0.8333, 0.4312], ["C", 0.5, 1.0, 0.4312], ["C", 0.6667, 0.3333, 0.4312], ["C", 0.8333, 0.6667, 0.4312], ["C", 0.8333, 0.1667, 0.4312], ["Si", 1.0, 0.5, 0.3888], ["Si", 0.1667, 0.8333, 0.3888], ["Si", 0.0, 0.0, 0.3888], ["Si", 0.1667, 0.3333, 0.3888], ["Si", 0.3333, 0.6667, 0.3888], ["Si", 0.3333, 0.1667, 0.3888], ["Si", 0.5, 0.5, 0.3888], ["Si", 0.6667, 0.8333, 0.3888], ["Si", 0.5, 1.0, 0.3888], ["Si", 0.6667, 0.3333, 0.3888], ["Si", 0.8333, 0.6667, 0.3888], ["Si", 0.8333, 0.1667, 0.3888], ["C", 0.1667, 0.6667, 0.3746], ["C", 0.3333, 0.0, 0.3746], ["C", 0.1667, 0.1667, 0.3746], ["C", 0.3333, 0.5, 0.3746], ["C", 0.5, 0.8333, 0.3746], ["C", 0.5, 0.3333, 0.3746], ["C", 0.6667, 0.6667, 0.3746], ["C", 0.8333, 0.0, 0.3746], ["C", 0.6667, 0.1667, 0.3746], ["C", 0.8333, 0.5, 0.3746], ["C", 0.0, 0.8333, 0.3746], ["C", 0.0, 0.3333, 0.3746], ["H", 0.1667, 0.6667, 0.3506], ["H", 0.3333, 0.0, 0.3506], ["H", 0.1667, 0.1667, 0.3506], ["H", 0.3333, 0.5, 0.3506], ["H", 0.5, 0.8333, 0.3506], ["H", 0.5, 0.3333, 0.3506], ["H", 0.6667, 0.6667, 0.3506], ["H", 0.8333, 0.0, 0.3506], ["H", 0.6667, 0.1667, 0.3506], ["H", 0.8333, 0.5, 0.3506], ["H", 0.0, 0.8333, 0.3506], ["H", 0.0, 0.3333, 0.3506], ["Si", 0.0063, 0.5052, 0.9984], ["Si", 0.172, 0.8371, 0.0006], ["Si", 0.9959, 0.9965, 0.0011], ["Si", 0.1639, 0.328, 0.0008], ["Si", 0.3289, 0.6669, 0.9992], ["Si", 0.3304, 0.1657, 0.0], ["Si", 0.5021, 0.5012, 1.0], ["Si", 0.6602, 0.8348, 0.0005], ["Si", 0.4949, 0.0002, 0.0002], ["Si", 0.667, 0.3383, 0.0006], ["Si", 0.8333, 0.6701, 0.0035], ["Si", 0.8227, 0.1666, 0.9972], ["C", 0.1664, 0.6679, 0.0147], ["C", 0.3331, 0.0036, 0.0156], ["C", 0.1628, 0.1631, 0.0148], ["C", 0.3327, 0.4994, 0.0127], ["C", 0.4954, 0.8328, 0.0142], ["C", 0.4984, 0.3341, 0.0141], ["C", 0.665, 0.6694, 0.0148], ["C", 0.83, 0.0023, 0.0128], ["C", 0.6634, 0.1693, 0.0137], ["C", 0.8368, 0.503, 0.0138], ["C", 0.0007, 0.8336, 0.0148], ["C", 0.9963, 0.332, 0.0119], ["Si", 0.1667, 0.6669, 0.0565], ["Si", 0.3336, 0.0009, 0.0569], ["Si", 0.1659, 0.1655, 0.0568], ["Si", 0.3335, 0.5, 0.0559], ["Si", 0.4985, 0.8329, 0.0564], ["Si", 0.4993, 0.3327, 0.0564], ["Si", 0.6657, 0.6671, 0.0569], ["Si", 0.8327, 0.0011, 0.0559], ["Si", 0.666, 0.1672, 0.0561], ["Si", 0.8348, 0.5005, 0.0565], ["Si", 0.0006, 0.8333, 0.057], ["Si", 0.9987, 0.3327, 0.0555], ["C", 0.1667, 0.5, 0.0705], ["C", 0.3333, 0.8333, 0.0705], ["C", 0.1667, 1.0, 0.0705], ["C", 0.3333, 0.3333, 0.0705], ["C", 0.5, 0.6667, 0.0705], ["C", 0.5, 0.1667, 0.0705], ["C", 0.6667, 0.5, 0.0705], ["C", 0.8333, 0.8333, 0.0705], ["C", 0.6667, 1.0, 0.0705], ["C", 0.8333, 0.3333, 0.0705], ["C", 0.0, 0.6667, 0.0705], ["C", 0.0, 0.1667, 0.0705], ["Si", 0.1667, 0.5, 0.1129], ["Si", 0.3333, 0.8333, 0.1129], ["Si", 0.1667, 1.0, 0.1129], ["Si", 0.3333, 0.3333, 0.1129], ["Si", 0.5, 0.6667, 0.1129], ["Si", 0.5, 0.1667, 0.1129], ["Si", 0.6667, 0.5, 0.1129], ["Si", 0.8333, 0.8333, 0.1129], ["Si", 0.6667, 1.0, 0.1129], ["Si", 0.8333, 0.3333, 0.1129], ["Si", 0.0, 0.6667, 0.1129], ["Si", 0.0, 0.1667, 0.1129], ["C", 0.1667, 0.6667, 0.1271], ["C", 0.3333, 0.0, 0.1271], ["C", 0.1667, 0.1667, 0.1271], ["C", 0.3333, 0.5, 0.1271], ["C", 0.5, 0.8333, 0.1271], ["C", 0.5, 0.3333, 0.1271], ["C", 0.6667, 0.6667, 0.1271], ["C", 0.8333, 0.0, 0.1271], ["C", 0.6667, 0.1667, 0.1271], ["C", 0.8333, 0.5, 0.1271], ["C", 0.0, 0.8333, 0.1271], ["C", 0.0, 0.3333, 0.1271], ["Si", 0.1667, 0.6667, 0.1694], ["Si", 0.3333, 0.0, 0.1694], ["Si", 0.1667, 0.1667, 0.1694], ["Si", 0.3333, 0.5, 0.1694], ["Si", 0.5, 0.8333, 0.1694], ["Si", 0.5, 0.3333, 0.1694], ["Si", 0.6667, 0.6667, 0.1694], ["Si", 0.8333, 0.0, 0.1694], ["Si", 0.6667, 0.1667, 0.1694], ["Si", 0.8333, 0.5, 0.1694], ["Si", 0.0, 0.8333, 0.1694], ["Si", 0.0, 0.3333, 0.1694], ["C", 1.0, 0.5, 0.1834], ["C", 0.1667, 0.8333, 0.1834], ["C", 0.0, 0.0, 0.1834], ["C", 0.1667, 0.3333, 0.1834], ["C", 0.3333, 0.6667, 0.1834], ["C", 0.3333, 0.1667, 0.1834], ["C", 0.5, 0.5, 0.1834], ["C", 0.6667, 0.8333, 0.1834], ["C", 0.5, 1.0, 0.1834], ["C", 0.6667, 0.3333, 0.1834], ["C", 0.8333, 0.6667, 0.1834], ["C", 0.8333, 0.1667, 0.1834], ["Si", 1.0, 0.5, 0.2259], ["Si", 0.1667, 0.8333, 0.2259], ["Si", 0.0, 0.0, 0.2259], ["Si", 0.1667, 0.3333, 0.2259], ["Si", 0.3333, 0.6667, 0.2259], ["Si", 0.3333, 0.1667, 0.2259], ["Si", 0.5, 0.5, 0.2259], ["Si", 0.6667, 0.8333, 0.2259], ["Si", 0.5, 1.0, 0.2259], ["Si", 0.6667, 0.3333, 0.2259], ["Si", 0.8333, 0.6667, 0.2259], ["Si", 0.8333, 0.1667, 0.2259], ["C", 0.1667, 0.6667, 0.24], ["C", 0.3333, 0.0, 0.24], ["C", 0.1667, 0.1667, 0.24], ["C", 0.3333, 0.5, 0.24], ["C", 0.5, 0.8333, 0.24], ["C", 0.5, 0.3333, 0.24], ["C", 0.6667, 0.6667, 0.24], ["C", 0.8333, 0.0, 0.24], ["C", 0.6667, 0.1667, 0.24], ["C", 0.8333, 0.5, 0.24], ["C", 0.0, 0.8333, 0.24], ["C", 0.0, 0.3333, 0.24], ["H", 0.1667, 0.6667, 0.264], ["H", 0.3333, 0.0, 0.264], ["H", 0.1667, 0.1667, 0.264], ["H", 0.3333, 0.5, 0.264], ["H", 0.5, 0.8333, 0.264], ["H", 0.5, 0.3333, 0.264], ["H", 0.6667, 0.6667, 0.264], ["H", 0.8333, 0.0, 0.264], ["H", 0.6667, 0.1667, 0.264], ["H", 0.8333, 0.5, 0.264], ["H", 0.0, 0.8333, 0.264], ["H", 0.0, 0.3333, 0.264], ["O", 0.7137, 0.5402, 0.9151], ["Si", 0.6532, 0.8377, 0.9284], ["O", 0.8786, 0.4776, 0.695], ["O", 0.8407, 0.1469, 0.7545], ["Al", 0.9888, 0.7812, 0.8318], ["Si", 0.6523, 0.5715, 0.8227], ["O", 0.9584, 0.7511, 0.7484], ["N", 0.9674, 0.1514, 0.8072], ["O", 0.4212, 0.8684, 0.7092], ["O", 0.1205, 0.4512, 0.7003], ["O", 0.9831, 0.7205, 0.869], ["Al", 0.5253, 0.7556, 0.7904], ["O", 0.6628, 0.8711, 0.7243], ["Al", 0.7958, 0.5737, 0.8798], ["Al", 0.5047, 0.0233, 0.7923], ["O", 0.1088, 0.6021, 0.7687], ["O", 0.0309, 0.5168, 0.6499], ["O", 0.5293, 0.7006, 0.9119], ["O", 0.5512, 0.6338, 0.8121], ["N", 0.3183, 0.1581, 0.9609], ["Si", 0.197, 0.9824, 0.8007], ["O", 0.1458, 0.2384, 0.849], ["O", 0.4629, 0.0145, 0.8588], ["O", 0.3119, 0.6576, 0.9628], ["O", 0.2565, 0.2768, 0.701], ["Al", 0.8189, 0.0669, 0.7203], ["O", 0.5686, 0.1559, 0.9178], ["Si", 0.2252, 0.223, 0.9436], ["Al", 0.754, 0.803, 0.7494], ["Al", 0.2229, 0.6812, 0.8112], ["Al", 0.9548, 0.592, 0.7544], ["O", 0.0069, 0.0055, 0.6518], ["O", 0.4941, 0.3285, 0.7579], ["O", 0.0127, 0.7957, 0.9233], ["O", 0.6352, 0.8021, 0.6512], ["O", 0.7857, 0.158, 0.9611], ["O", 0.4188, 0.2571, 0.8755], ["Al", 0.237, 0.8804, 0.6906], ["Si", 0.4831, 0.762, 0.7234], ["Al", 0.5262, 0.6469, 0.8744], ["N", 0.0834, 0.9781, 0.8272], ["O", 0.9874, 0.9729, 0.9641], ["O", 0.8228, 0.1689, 0.6493], ["Si", 0.0069, 0.0785, 0.8373], ["Si", 0.6759, 0.5096, 0.9488], ["Al", 0.4484, 0.1192, 0.886], ["N", 0.6845, 0.1219, 0.7021], ["O", 0.3827, 0.106, 0.8009], ["O", 0.8029, 0.841, 0.9206], ["O", 0.853, 0.2945, 0.9117], ["O", 0.7212, 0.8861, 0.7824], ["N", 0.5979, 0.4065, 0.7016], ["O", 0.1514, 0.3122, 0.6495], ["O", 0.1661, 0.3617, 0.7496], ["Si", 0.5176, 0.0462, 0.7187], ["Si", 0.6793, 0.148, 0.6659], ["O", 0.6897, 0.996, 0.9127], ["O", 0.4088, 0.0888, 0.7004], ["Si", 0.1739, 0.5753, 0.9393], ["O", 0.5741, 0.3999, 0.8136], ["O", 0.193, 0.8534, 0.9651], ["O", 0.4891, 0.5154, 0.6504], ["O", 0.1907, 0.4644, 0.9183], ["Si", 0.0511, 0.9187, 0.7383], ["Si", 0.9152, 0.8306, 0.9424], ["O", 0.2893, 0.9724, 0.9065], ["Al", 0.3384, 0.0011, 0.9453], ["Si", 0.4865, 0.658, 0.6631], ["Si", 0.4378, 0.2906, 0.7925], ["Al", 0.4309, 0.851, 0.8475], ["O", 0.1635, 0.0002, 0.766], ["O", 0.682, 0.3129, 0.6531], ["O", 0.66, 0.6169, 0.7463], ["O", 0.6573, 0.5976, 0.8606], ["O", 0.7768, 0.1693, 0.8612], ["O", 0.8191, 0.6738, 0.9648], ["Si", 0.8099, 0.0799, 0.7875], ["Si", 0.866, 0.3287, 0.8749], ["O", 0.8807, 0.9806, 0.8608], ["Si", 0.05, 0.5407, 0.6857], ["O", 0.9172, 0.9515, 0.736], ["O", 0.6835, 0.3755, 0.964], ["O", 0.1339, 0.696, 0.7009], ["O", 0.2137, 0.505, 0.8043], ["Al", 0.199, 0.539, 0.8811], ["O", 0.3242, 0.1865, 0.6539], ["O", 0.0304, 0.518, 0.9618], ["O", 0.482, 0.9976, 0.9644], ["O", 0.4621, 0.6431, 0.6982], ["O", 0.3486, 0.4966, 0.8712], ["O", 0.2577, 0.6911, 0.8534], ["O", 0.5331, 0.5066, 0.963], ["O", 0.3491, 0.6651, 0.6491], ["Al", 0.7318, 0.9977, 0.8698], ["O", 0.7892, 0.5976, 0.6533], ["O", 0.1925, 0.2117, 0.9097], ["O", 0.5095, 0.0503, 0.7539], ["O", 0.1749, 0.6739, 0.9104], ["O", 0.147, 0.8047, 0.8092], ["O", 0.033, 0.4203, 0.8651], ["Al", 0.1219, 0.1624, 0.671], ["O", 0.1659, 0.3042, 0.9644], ["Si", 0.7386, 0.4631, 0.6775], ["Al", 0.2877, 0.3037, 0.8762], ["Al", 0.1311, 0.8019, 0.8973], ["O", 0.135, 0.9523, 0.7071], ["O", 0.2934, 0.2923, 0.7982], ["Al", 0.2324, 0.5363, 0.7637], ["Si", 0.6371, 0.4569, 0.74], ["O", 0.6816, 0.0923, 0.8037], ["O", 0.7872, 0.42, 0.8674], ["O", 0.6455, 0.8346, 0.9643], ["O", 0.5312, 0.0271, 0.6495], ["O", 0.9968, 0.1719, 0.7014], ["O", 0.8241, 0.6587, 0.8149], ["Al", 0.4106, 0.2553, 0.6909], ["Al", 0.1521, 0.3177, 0.8108], ["N", 0.4174, 0.6793, 0.7557], ["Si", 0.7171, 0.1596, 0.9276], ["Si", 0.1363, 0.3209, 0.7152], ["O", 0.7795, 0.455, 0.7523], ["N", 0.4174, 0.8329, 0.8063], ["O", 0.204, 0.8575, 0.6521], ["O", 0.5763, 0.8263, 0.8602]]}, "definitions": "The barrier for holes is the channel's valence edge less the insulator's, and that for electrons is the insulator's conduction edge less the channel's. By our own rule, the glass's valence edge passes over one filled level for every 20 anions, which in oxides usually puts it 0.2 to 0.7 eV under the highest, and with nitrogen can put it further. Its conduction edge passes over up to as many empty levels that are spread over fewer than ten atoms.", "run_times": ["r²SCAN and HSE06 on the channel's crystal (8 atoms): 8 s on 16 vCPUs (Intel Xeon).", "melt, quench and vibrations of the glass with PET-MAD, 6 runs (123 atoms): 2,632 to 2,763 s each on 4 vCPUs (AMD EPYC).", "r²SCAN relaxation of the glass in the DFT code, 6 runs (123 atoms): 181 to 323 s each on 16 vCPUs (AMD EPYC, Intel Xeon).", "levels of the glass in the DFT code, once with HSE06 and twice with dielectric-dependent PBE0, 6 runs (123 atoms): 155 to 327 s each on 16 vCPUs (AMD EPYC).", "melt and quench of the insulator on the channel with PET-MAD, 10 runs (292 atoms): 1,118 to 3,068 s each on 16 vCPUs (AMD EPYC).", "r²SCAN relaxation of the stack in the DFT code, 10 runs (388 atoms): 164 to 486 s each on 16 vCPUs (AMD EPYC, Intel Xeon)."]}